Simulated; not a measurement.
{"formula": "Y2RhIr4B4", "space_group": "Fmmm", "property": "electric field gradients and quadrupole couplings", "method": {"name": "r²SCAN", "program": "dft", "known_error": "These runs use's own PAW data, which differ from the ground state's."}, "notes": ["The gradients are for atoms at rest. Vzz is the tensor's principal value of largest size. A coupling is the size of eQVzz/h, for the isotope's tabulated quadrupole moment Q (Stone, IAEA, INDC(NDS)-0833, 2021). A site's number counts its element's sites in the structure's order.", "Spin–orbit coupling is left out, which can move the gradients at and beside Ir. In our tests it moved some heavy elements' by next to nothing, and Bi's in Bi₂Se₃ by over half."], "caution": "Some of these results are doubtful; see the notes after them.", "values": {"sites": {"Y": {"Vzz_1e21_V_per_m2": -6.7, "asymmetry": 0.98}, "Rh": {"Vzz_1e21_V_per_m2": -4.75, "asymmetry": 0.95}, "Ir1": {"Vzz_1e21_V_per_m2": -11.3, "asymmetry": 0.86, "Vzz_axis": "at 49° to its shortest bond (to B)", "isotope": "191Ir", "quadrupole_coupling_size_MHz": 222, "highest_NQR_line_MHz": 124}, "Ir2": {"Vzz_1e21_V_per_m2": 13.0, "asymmetry": 0.75, "Vzz_axis": "along b", "isotope": "191Ir", "quadrupole_coupling_size_MHz": 257, "highest_NQR_line_MHz": 140}, "B": {"Vzz_1e21_V_per_m2": 0.82, "asymmetry": 0.59, "isotope": "11B", "quadrupole_coupling_size_MHz": 0.805, "highest_NQR_line_MHz": 0.425}}}, "structure": {"cell": {"a": 5.483, "b": 9.688, "c": 11.351}, "sites": [["Y", "8i", 0, 0, 0.3595], ["Rh", "4a", 0, 0, 0], ["Ir", "8e", 0.25, 0.25, 0], ["Ir", "8f", 0.25, 0.25, 0.25], ["B", "16m", 0, 0.1563, 0.1327]], "relaxed_in": "r²SCAN", "starting_structure": "a calculated one from the Open Quantum Materials Database"}, "ground_state": {"method": "r²SCAN", "program": "dft", "energy_above_hull_meV_per_atom": 20, "magnetic_order": "none"}, "notes_on_the_results": {"notes": ["By Löwdin's projections in the DFT code, Ir1's d orbitals hold 7.87 electrons, and dxy + dx²−y² − (dxz + dyz)/2 − dz² is +0.11, with z along the axis of Vzz; Ir2's d orbitals hold 7.83 electrons, and dxy + dx²−y² − (dxz + dyz)/2 − dz² is −0.31, with z along the axis of Vzz. These counts move charge from anions to cations, so they compare only between sites with like neighbours, and to about 0.03 electron. A positive imbalance makes Vzz more positive, but uneven p orbitals, which aren't counted, often outweigh it.", "The gradient at Ir1 and Ir2 is less sure than the known error says.", "At Y, Rh and B, a coarser mesh of k-points may change the gradient by up to a quarter, or by 0.04 × 10²¹ V/m² where it is small.", "Where the asymmetry is near 1, Vzz's sign and axis say little."]}, "run_times": {"this_property": ["r²SCAN single point with electric field gradients (11 atoms, 1,372 k-points): 70 s on 4 vCPUs (Intel Xeon).", "r²SCAN single point with electric field gradients on a coarser k-mesh as a check (11 atoms, 9×9×9 k-mesh): 20 s on 4 vCPUs (Intel Xeon).", "r²SCAN single point (11 atoms, 9×9×9 k-mesh): 12 s on 16 vCPUs (AMD EPYC).", "Together these used 9.2 vCPU-minutes."]}}